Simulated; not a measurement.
{"formula": "Rb3NaNp2Se6", "space_group": "C2/m", "property": "altermagnetism and spin splitting", "method": {"name": "r²SCAN+rVV10", "program": "dft", "known_error": "Its classing of a given order agreed with a second analysis for all 137 antiferromagnets in our tests, so it is as sure as the calculated order and structure."}, "notes": ["These values belong to the calculated collinear order, which may well not be the real one, and another order would have others.", "The values leave out spin–orbit coupling.", "The remaining notes are on the crystal's structure and ground state.", "A partly filled 5f shell has several states in r²SCAN, and a calculation can end in one that is up to 0.1 eV per atom above the lowest, with another gap and another ranking of the magnetic orders.", "The moments on neptunium are the spins alone, without the orbital moment, which opposes the spin and is usually as large or larger. The real moments on neptunium, and their order, may be quite different, or they may vanish.", "r²SCAN puts the filled 5f levels of neptunium too high and the empty ones too low, so the real gap may be much wider than r²SCAN's.", "With spin–orbit coupling a gap in r²SCAN+rVV10 is usually too narrow, so it needn't be nearer the real one than the gap without.", "r²SCAN+rVV10 can choose the wrong magnetic order, or give one to a crystal that really has none."], "structure": {"cell": {"a": 7.402, "b": 12.816, "c": 8.212, "beta": 107.31}, "sites": [["Rb", "2a", 0, 0, 0], ["Rb", "4g", 0, 0.3439, 0], ["Na", "2d", 0, 0.5, 0.5], ["Np", "4h", 0, 0.1675, 0.5], ["Se", "4i", 0.21, 0, 0.6939], ["Se", "8j", 0.2452, 0.3214, 0.6999]], "relaxed_in": "r²SCAN+rVV10", "starting_structure": "a calculated one from the Alexandria database"}, "values": {"is_altermagnet": false, "largest_spin_moment_within_a_sphere_μB": 3.06}, "ground_state": {"method": "r²SCAN+rVV10", "program": "dft", "energy_above_hull_meV_per_atom": 0, "magnetic_order": "antiferromagnetic"}, "notes_on_the_results": {"notes": ["In the calculated order, spins are opposed in all of the Np–Np pairs at 4.26 Å and in all at 4.29 Å. The real crystal's pattern can be another.", "It isn't an altermagnet, since an inversion takes one spin's atoms to the other's, which makes the two spins' bands the same at every k-point. None of the orders that were searched is one."]}}